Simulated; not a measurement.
{"formula": "Y3Fe5O12", "space_group": "Ia-3d", "property": "magnetic ordering temperature, exchange couplings and magnons", "method": {"name": "r²SCAN linear response, with a classical Monte Carlo", "program": "The DFT code and UppASD 6.0.2"}, "notes": ["The spins are turned slightly, with all the electrons free to relax, and the energy is mapped on E = −Σ J e·e over pairs of unit vectors, so a positive J favours parallel spins.", "In a ferrimagnet the Curie–Weiss temperature describes only the susceptibility far above the transition, and says little about the transition itself.", "The magnons are from linear spin-wave theory without anisotropy.", "The response leaves out the U with which the crystal was relaxed.", "The Curie–Weiss temperature is much rougher than an ordering temperature, and can have the wrong sign where couplings compete.", "A coupling's neighbours are the number of such pairs that an atom of its first site has, on average.", "With the same couplings, quantum spins S would have mean-field and Curie–Weiss temperatures (S + 1)/S times as large as these classical ones.", "An element's sites are numbered as they come in the structure.", "The remaining notes are on the crystal's structure and ground state.", "In our tests on oxides, the gap in r²SCAN with a U missed measured ones by 0.5 eV on average, and was about as often too wide as too narrow.", "r²SCAN+U can choose the wrong magnetic order, or give one to a crystal that really has none."], "values": {"curie_temperature_K": 541, "mean_field_temperature_K": 862, "curie_weiss_temperature_K": -988, "model_keeps_the_order": true, "magnon_bandwidth_meV": 125, "spin_wave_stiffness_meV_Å2": 768, "exchange_stiffness_pJ_per_m": 6.5, "mean_spins_with_what_they_induce_μB": {"Fe1": 4.69, "Fe2": 4.8}, "chief_couplings": [{"pair": "Fe1–Fe2", "distance_Å": 3.46, "neighbours": 6, "spins": "opposed", "J_meV": -49.0}, {"pair": "Fe2–Fe2", "distance_Å": 3.79, "neighbours": 4, "spins": "parallel", "J_meV": -2.3}, {"pair": "Fe2–Fe2", "distance_Å": 5.8, "neighbours": 8, "spins": "parallel", "J_meV": -3.1}, {"pair": "Fe1–Fe1", "distance_Å": 5.37, "neighbours": 2, "spins": "parallel", "J_meV": -3.4}, {"pair": "Fe1–Fe1", "distance_Å": 5.37, "neighbours": 6, "spins": "parallel", "J_meV": 0.4}]}, "measured": ["The measured magnetic order is ferrimagnetic, at 10 to 300 K, by inelastic polarised neutron scattering, on a single crystal (Nambu and Shamoto, arXiv:2106.15752, 2021).", "The measured Curie temperature is 559 K, on a single crystal (quoted by Dubs et al., arXiv:1911.09400, 2019).", "A real order can be non-collinear, or repeat over a longer distance than any of the few arrangements that are calculated.", "Measured: Curie temperature 560 K (garnet, crystalline).", "Measured: Curie temperature 550 K (garnet, ferrimagnetic Néel temperature).", "Measured: Curie temperature 553 K.", "Measured on Y3Fe5O12 (amorphous): Curie-Weiss temperature -500 K (twin-roller quenched, susceptibility).", "Measured on Y3Fe5O12 (amorphous): Curie-Weiss temperature -523 K (flash evaporated, susceptibility)."], "structure": {"cell": {"a": 12.394}, "sites": [["Y", "24c", 0.125, 0, 0.25], ["Fe", "16a", 0, 0, 0], ["Fe", "24d", 0.375, 0, 0.25], ["O", "96h", 0.0268, 0.0568, 0.6507]], "relaxed_in": "r²SCAN+U (U = 2.5 eV on Fe)", "starting_structure": "a measured one from the Crystallography Open Database"}, "ground_state": {"method": "r²SCAN+U", "program": "dft", "energy_above_hull_meV_per_atom": 0, "magnetic_order": "ferrimagnetic"}, "notes_on_the_results": {"notes": ["In this calculation it is an insulator.", "All of one atom's couplings add up to: Fe1 +287, Fe2 +168 meV. In such a sum each counts as positive where it favours this order. The model fades them out between 7 and 14 Å, and each sum is of the faded ones, though the chief couplings are given whole. In the model, parallel spins lie 236 meV per spin above this order, with the structure held.", "In the model this order is stable against every small turn, so no spiral, canting or other order lies lower.", "The response is on a k-mesh of 27 points, with a smearing of 0.05 eV.", "For Cr, Mn, Fe and Ni, r²SCAN's couplings are usually too strong (judging by Alaei et al., arXiv:2504.15764). Classical spins order too low, which partly hides that in the temperature.", "The remaining notes are on the crystal's structure and ground state.", "The crystal's relaxation began in space group R-3 with 80 atoms in the primitive cell, and ended within 0.03 Å of the higher symmetry of space group Ia-3d."]}, "run_times": {"this_property": ["r²SCAN single point (80 atoms, 3×3×3 k-mesh, spin-polarised, light settings): 14 s on 16 vCPUs (Intel Xeon).", "r²SCAN single point with exchange couplings (80 atoms, 3×3×3 k-mesh, spin-polarised): 7.4 min on 16 vCPUs (Intel Xeon).", "UppASD, classical Heisenberg Monte Carlo temperature scan with the model's ground state and spin waves (20 spins and 2,464 couplings per cell, supercells of some thousands of spins): 2.8 min on 2 vCPUs (AMD EPYC).", "Together these used 2.1 vCPU-hours."]}}